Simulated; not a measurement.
{"formula": "ZnP2O6", "space_group": "C2/c", "property": "Raman spectrum", "method": {"name": "harmonic modes at Γ, from force constants, Born charges and Raman tensors by perturbation theory in r²SCAN, with Placzek's formula for a powder's areas at 532 nm and 300 K, off resonance", "program": "The DFT code, with our own scripts for the modes, their symmetries and their areas", "known_error": "In our tests on 40 insulators, half of 110 measured Raman lines were met within 1.4%, and nine in ten within 7%; the line of largest area was the one that is measured strongest in 8 of 10 crystals (whose spectra we took from memory), and no efficiency was set against a measured one."}, "notes": ["Strongest means of largest area. Widths aren't calculated, and a narrow line may stand taller.", "Only a few kinds of bond are examined in naming a mode's motion, so it may also stretch others.", "The remaining notes are on the crystal's structure and ground state.", "The gap in r²SCAN is typically 20 to 30% too narrow, by our tests."], "caution": "Some of these results are doubtful; see the notes after them.", "values": {"lines_allowed_by_symmetry": 27, "strongest_line_cm-1": 721, "strongest_line_percent_of_area": 23, "strongest_line_efficiency_1e-9_per_cm_per_sr": 46, "total_efficiency_1e-9_per_cm_per_sr": 200, "lines": [{"frequency_cm-1": 98, "symmetry": "Ag", "area_percent_of_strongest": 3, "kinetic_energy_and_motion": "O 79%, P 20%"}, {"frequency_cm-1": 107, "symmetry": "Bg", "area_percent_of_strongest": 3, "kinetic_energy_and_motion": "O 64%, P 31%"}, {"frequency_cm-1": 131, "symmetry": "Ag", "area_percent_of_strongest": 2, "kinetic_energy_and_motion": "Zn 74%"}, {"frequency_cm-1": 139, "symmetry": "Bg", "area_percent_of_strongest": 4, "kinetic_energy_and_motion": "Zn 79%, O 16%"}, {"frequency_cm-1": 174, "symmetry": "Ag", "area_percent_of_strongest": 27, "kinetic_energy_and_motion": "O 70%, P 30%"}, {"frequency_cm-1": 180, "symmetry": "Bg", "area_percent_of_strongest": "<1", "kinetic_energy_and_motion": "Zn 86%"}, {"frequency_cm-1": 187, "symmetry": "Ag", "area_percent_of_strongest": 7, "kinetic_energy_and_motion": "O 62%, P 23%, Zn 15%"}, {"frequency_cm-1": 240, "symmetry": "Bg", "area_percent_of_strongest": 9, "kinetic_energy_and_motion": "O 74%"}, {"frequency_cm-1": 279, "symmetry": "Ag", "area_percent_of_strongest": 13, "kinetic_energy_and_motion": "O 83%"}, {"frequency_cm-1": 304, "symmetry": "Bg", "area_percent_of_strongest": 3, "kinetic_energy_and_motion": "O 87%"}, {"frequency_cm-1": 349, "symmetry": "Ag", "area_percent_of_strongest": 19, "kinetic_energy_and_motion": "O 98%"}, {"frequency_cm-1": 352, "symmetry": "Bg", "area_percent_of_strongest": 13, "kinetic_energy_and_motion": "O 88%"}, {"frequency_cm-1": 359, "symmetry": "Bg", "area_percent_of_strongest": 9, "kinetic_energy_and_motion": "O 84%"}, {"frequency_cm-1": 372, "symmetry": "Ag", "area_percent_of_strongest": 46, "kinetic_energy_and_motion": "O 83%, P 17%"}, {"frequency_cm-1": 456, "symmetry": "Bg", "area_percent_of_strongest": "<1", "kinetic_energy_and_motion": "O 64%, P 34%"}, {"frequency_cm-1": 485, "symmetry": "Ag", "area_percent_of_strongest": 11, "kinetic_energy_and_motion": "O 68%, P 32%"}, {"frequency_cm-1": 559, "symmetry": "Ag", "area_percent_of_strongest": 5, "kinetic_energy_and_motion": "O 63%, P 35%"}, {"frequency_cm-1": 562, "symmetry": "Bg", "area_percent_of_strongest": 8, "kinetic_energy_and_motion": "O 73%, P 25%"}, {"frequency_cm-1": 567, "symmetry": "Bg", "area_percent_of_strongest": 2, "kinetic_energy_and_motion": "O 96%"}, {"frequency_cm-1": 721, "symmetry": "Ag", "area_percent_of_strongest": 100, "kinetic_energy_and_motion": "O 70%, P 30%"}, {"frequency_cm-1": 779, "symmetry": "Bg", "area_percent_of_strongest": 5, "kinetic_energy_and_motion": "P 83%, O 17%; stretches P–O"}, {"frequency_cm-1": 888, "symmetry": "Ag", "area_percent_of_strongest": 2, "kinetic_energy_and_motion": "O 85%, P 15%; stretches P–O"}, {"frequency_cm-1": 1043, "symmetry": "Bg", "area_percent_of_strongest": 12, "kinetic_energy_and_motion": "O 77%, P 23%; stretches P–O"}, {"frequency_cm-1": 1071, "symmetry": "Bg", "area_percent_of_strongest": "<1", "kinetic_energy_and_motion": "O 92%; stretches P–O"}, {"frequency_cm-1": 1171, "symmetry": "Ag", "area_percent_of_strongest": 91, "kinetic_energy_and_motion": "O 69%, P 31%; stretches P–O"}, {"frequency_cm-1": 1238, "symmetry": "Ag", "area_percent_of_strongest": 29, "kinetic_energy_and_motion": "O 57%, P 43%; stretches P–O"}, {"frequency_cm-1": 1238, "symmetry": "Bg", "area_percent_of_strongest": 7, "kinetic_energy_and_motion": "O 57%, P 43%; stretches P–O"}], "optical_modes_by_where_symmetry_allows_them": {"Raman": "13Ag + 14Bg", "infrared": "12Au + 12Bu"}, "mean_electronic_permittivity": 2.77}, "structure": {"cell": {"a": 9.752, "b": 8.874, "c": 4.982, "beta": 108.44}, "sites": [["Zn", "4e", 0, 0.117, 0.25], ["P", "8f", 0.2132, 0.4101, 0.241], ["O", "8f", 0.125, 0.0734, 0.6578], ["O", "8f", 0.148, 0.494, 0.4584], ["O", "8f", 0.1495, 0.2571, 0.191]], "relaxed_in": "r²SCAN", "starting_structure": "a measured one from the Crystallography Open Database"}, "ground_state": {"method": "r²SCAN", "program": "dft", "energy_above_hull_meV_per_atom": 0, "magnetic_order": "none"}, "notes_on_the_results": {"notes": ["The line at 1171 cm⁻¹ is 91% as strong as the strongest, so a small error could make them change places.", "In the vibration at 721 cm⁻¹, with the largest move of an atom taken as 0.1 Å, the first-order changes of length include +0.01 to +0.08 Å for P–O (1.48 to 1.60 Å long, and changing most at 1.60) and −0.04 Å for Zn–O (2.01 to 2.22 Å long).", "For the three strongest lines, the sites with at least 15% of the kinetic energy are: O2 (45%), P (30%) and O1 (17%) in the Ag line at 721 cm⁻¹; O1 (51%), P (31%) and O3 (17%) in the Ag line at 1171 cm⁻¹; O3 (55%), O1 (23%) and P (17%) in the Ag line at 372 cm⁻¹. An element's sites are numbered in the structure's order.", "A separate calculation of its harmonic spectrum, by frozen waves, found no imaginary mode at its own wavevectors."]}, "run_times": {"this_property": ["r²SCAN DFPT Γ-point phonons, permittivity and Born charges with their ground state (18 atoms, 48 k-points, further k-points of its own for the field's response): 29 s on 16 vCPUs (AMD EPYC).", "r²SCAN DFPT Raman tensors and χ⁽²⁾ with their ground state (18 atoms, 36 k-points, further k-points of its own for the field's response): 48 s on 16 vCPUs (AMD EPYC).", "Together these used 21 vCPU-minutes."]}}